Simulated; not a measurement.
{"formula": "C4H12BKO12Sr", "space_group": "P1", "property": "electronic permittivity and Born charges", "method": {"name": "HSE06 perturbation theory, with the ions held, on the structure from r²SCAN+rVV10", "program": "dft", "known_error": "In our tests of HSE06 on 19 crystals without moments, the electronic permittivity was typically 2% from the measured one, and at worst 35% too low, but no tested crystal was molecular or hydrogen-bonded."}, "notes": ["The indices and the reflectance, at normal incidence, hold well below the gap and above the vibrations, and the polarisability is by Clausius and Mossotti's relation. A single permittivity is a mean over directions, and the single index and the reflectance follow from the mean electronic permittivity. The principal indices are listed lowest first, and the birefringence is their spread.", "Tensors have x along a and y in the plane of a and b, and a Born tensor is that of the atom at its site's listed position, with a row for each direction of the field. An element's sites are numbered in the structure's order.", "The structure's stability wasn't tested in HSE06.", "The remaining notes are on the crystal's structure and ground state.", "The gap in r²SCAN+rVV10 is typically 20 to 30% too narrow, by our tests."], "structure": {"cell": {"a": 6.381, "b": 6.748, "c": 7.044, "alpha": 83.58, "beta": 73.29, "gamma": 75.94}, "sites": [["K", "1a", -0.0043, 0.0019, -0.0025], ["Sr", "1a", 0.3028, 0.4438, 0.1847], ["H", "1a", 0.0132, 0.7061, 0.723], ["H", "1a", 0.1225, 0.8542, 0.4184], ["H", "1a", 0.2246, 0.1017, 0.549], ["H", "1a", 0.3685, 0.89, 0.5892], ["H", "1a", 0.4797, 0.0238, 0.0085], ["H", "1a", 0.5181, 0.8896, 0.1905], ["H", "1a", 0.5756, 0.2024, 0.6861], ["H", "1a", 0.6183, 0.6329, 0.3975], ["H", "1a", 0.7045, 0.0041, 0.5832], ["H", "1a", 0.8285, 0.3869, 0.6942], ["H", "1a", 0.8387, 0.2712, 0.38], ["H", "1a", 0.9215, 0.7571, 0.4285], ["B", "1a", 0.8024, 0.483, 0.1463], ["C", "1a", 0.2039, 0.4005, 0.7325], ["C", "1a", 0.6, 0.6684, 0.7767], ["C", "1a", 0.7867, 0.4923, 0.8132], ["C", "1a", 0.9961, 0.5669, 0.8162], ["O", "1a", 0.0595, 0.7856, 0.3379], ["O", "1a", 0.2167, 0.9588, 0.5815], ["O", "1a", 0.2436, 0.3643, 0.5529], ["O", "1a", 0.3172, 0.3051, 0.848], ["O", "1a", 0.4233, 0.7201, 0.9099], ["O", "1a", 0.5025, 0.0314, 0.1371], ["O", "1a", 0.6008, 0.6102, 0.2695], ["O", "1a", 0.6402, 0.7533, 0.602], ["O", "1a", 0.7252, 0.1364, 0.6064], ["O", "1a", 0.7283, 0.3906, 0.9996], ["O", "1a", 0.9269, 0.3315, 0.2596], ["O", "1a", 0.9632, 0.6026, 0.0165]], "relaxed_in": "r²SCAN+rVV10", "starting_structure": "a measured one from the Crystallography Open Database"}, "values": {"electronic_permittivity": 2.36, "refractive_index": 1.54, "principal_refractive_indices": [1.49, 1.548, 1.574], "birefringence": 0.083, "reflectance_below_the_gap": 0.045, "electronic_polarisability_Å3_per_formula_unit": 21.0, "electronic_permittivity_tensor": [[2.34, -0.08, 0], [-0.08, 2.27, -0.01], [0, -0.01, 2.48]], "born_charges_e": [{"site": "K", "mean": 1.2, "tensor": [[1.11, -0.04, -0.01], [-0.03, 1.39, 0.01], [-0.05, 0, 1.1]]}, {"site": "Sr", "mean": 2.55, "tensor": [[2.68, 0.17, -0.01], [0.09, 2.09, 0.03], [-0.01, 0, 2.87]]}, {"site": "H1", "mean": 0.05, "tensor": [[0.13, 0.04, 0.02], [0.03, 0.04, -0.04], [0.01, 0.03, -0.01]]}, {"site": "H2", "mean": 0.64, "tensor": [[0.79, 0.27, 0.32], [0.29, 0.56, 0.19], [0.33, 0.18, 0.58]]}, {"site": "H3", "mean": 0.54, "tensor": [[0.3, 0.14, 0], [0.12, 0.98, 0.01], [0.05, 0.17, 0.34]]}, {"site": "H4", "mean": 0.57, "tensor": [[0.83, -0.4, 0.09], [-0.4, 0.54, -0.05], [0.17, -0.1, 0.35]]}, {"site": "H5", "mean": 0.43, "tensor": [[0.39, -0.1, 0.04], [-0.02, 0.5, -0.06], [0.05, -0.06, 0.39]]}, {"site": "H6", "mean": 0.57, "tensor": [[0.34, -0.14, 0], [-0.09, 0.88, -0.22], [0, -0.17, 0.48]]}, {"site": "H7", "mean": 0.57, "tensor": [[0.75, -0.31, -0.34], [-0.3, 0.51, 0.28], [-0.18, 0.18, 0.46]]}, {"site": "H8", "mean": 0.57, "tensor": [[0.38, 0.08, 0.17], [0.07, 0.41, 0.19], [0.23, 0.28, 0.94]]}, {"site": "H9", "mean": 0.52, "tensor": [[0.37, 0.13, -0.01], [0.14, 0.89, 0], [-0.08, -0.12, 0.31]]}, {"site": "H10", "mean": 0.09, "tensor": [[0.14, 0.07, -0.04], [0.06, 0.15, 0.08], [-0.01, 0.02, -0.01]]}, {"site": "H11", "mean": 0.63, "tensor": [[0.35, 0.12, -0.19], [0.12, 0.55, -0.32], [-0.18, -0.3, 0.97]]}, {"site": "H12", "mean": 0.55, "tensor": [[0.69, 0.05, -0.25], [0.03, 0.36, -0.05], [-0.31, -0.06, 0.61]]}, {"site": "B", "mean": 2.13, "tensor": [[2.0, -0.24, 0], [-0.43, 1.65, 0.01], [-0.06, -0.04, 2.74]]}, {"site": "C1", "mean": 1.59, "tensor": [[1.38, -0.98, 0.73], [-0.66, 1.01, 0.2], [0.62, 0.14, 2.39]]}, {"site": "C2", "mean": 1.6, "tensor": [[1.21, -0.84, -0.61], [-0.54, 0.99, -0.54], [-0.6, -0.44, 2.59]]}, {"site": "C3", "mean": 0.37, "tensor": [[0.1, 0.24, 0.03], [0.17, 0.18, -0.32], [-0.19, -0.38, 0.83]]}, {"site": "C4", "mean": 0.42, "tensor": [[0.16, 0.24, 0.07], [0.16, 0.13, 0.14], [0.24, 0.17, 0.97]]}, {"site": "O1", "mean": -1.14, "tensor": [[-1.18, -0.1, -0.03], [-0.09, -1.1, -0.09], [-0.01, -0.11, -1.13]]}, {"site": "O2", "mean": -1.11, "tensor": [[-1.1, 0.01, -0.17], [0.04, -1.29, -0.05], [-0.23, -0.13, -0.94]]}, {"site": "O3", "mean": -1.48, "tensor": [[-0.88, 0.05, -0.35], [0.04, -1.1, -0.23], [-0.13, -0.43, -2.45]]}, {"site": "O4", "mean": -1.45, "tensor": [[-1.62, 0.73, -0.44], [0.46, -1.1, 0.01], [-0.57, 0.27, -1.62]]}, {"site": "O5", "mean": -1.32, "tensor": [[-1.33, 0.4, 0.59], [0.18, -0.94, 0.06], [0.74, -0.17, -1.7]]}, {"site": "O6", "mean": -0.97, "tensor": [[-0.82, 0.18, 0.02], [0.1, -1.24, 0.17], [0.03, 0.13, -0.86]]}, {"site": "O7", "mean": -1.39, "tensor": [[-1.2, 0.19, 0.12], [0.22, -1.35, -0.28], [0.16, -0.36, -1.62]]}, {"site": "O8", "mean": -1.63, "tensor": [[-1.25, 0.14, 0.18], [0.13, -1.29, 0.46], [-0.08, 0.6, -2.34]]}, {"site": "O9", "mean": -1.12, "tensor": [[-0.97, 0.04, 0.22], [0.05, -1.31, -0.05], [0.18, 0.09, -1.09]]}, {"site": "O10", "mean": -1.3, "tensor": [[-1.25, -0.12, -0.09], [-0.04, -0.91, 0.17], [-0.15, 0.08, -1.72]]}, {"site": "O11", "mean": -1.4, "tensor": [[-1.27, 0.14, -0.1], [0.18, -1.31, 0.37], [-0.12, 0.44, -1.62]]}, {"site": "O12", "mean": -1.3, "tensor": [[-1.23, -0.18, 0.05], [-0.09, -0.87, -0.04], [0.16, 0.1, -1.79]]}]}, "ground_state": {"method": "r²SCAN+rVV10", "program": "dft", "energy_above_hull_meV_per_atom": 69, "magnetic_order": "none"}, "run_times": {"this_property": ["HSE06 single point (31 atoms, 12 k-points): 19 s on 16 vCPUs (Intel Xeon).", "HSE06 DFPT permittivity and Born charges with their ground state (31 atoms, 12 k-points, further k-points of its own for the field's response): 54 s on 16 vCPUs (AMD EPYC).", "Together these used 19 vCPU-minutes."]}}